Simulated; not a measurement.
{"formula": "YAlSe3", "space_group": "Ama2", "property": "Raman spectrum", "method": {"name": "harmonic modes at Γ, from force constants by displacements in r²SCAN+rVV10, and Born charges and Raman tensors by perturbation theory in r²SCAN, with Placzek's formula for a powder's areas at 532 nm and 300 K, off resonance", "program": "The DFT code, with our own scripts for the modes, their symmetries and their areas", "known_error": "In our tests on 40 insulators, half of 110 measured Raman lines were met within 1.4%, and nine in ten within 7%; the line of largest area was the one that is measured strongest in 8 of 10 crystals (whose spectra we took from memory), and no efficiency was set against a measured one."}, "notes": ["Strongest means of largest area. Widths aren't calculated, and a narrow line may stand taller.", "Only a few kinds of bond are examined in naming a mode's motion, so it may also stretch others.", "Stability away from Γ wasn't calculated.", "The remaining notes are on the crystal's structure and ground state.", "The gap in r²SCAN+rVV10 is typically 20 to 30% too narrow, by our tests."], "caution": "Some of these results are doubtful; see the notes after them.", "structure": {"cell": {"a": 4.005, "b": 21.856, "c": 6.589}, "sites": [["Y", "4b", 0.25, 0.1692, 0], ["Al", "4b", 0.25, 0.3805, 0.0677], ["Se", "4b", 0.25, 0.0718, 0.7078], ["Se", "4b", 0.25, 0.2807, 0.2311], ["Se", "4b", 0.25, 0.3914, 0.7138]], "relaxed_in": "r²SCAN+rVV10", "starting_structure": "a calculated one from the Alexandria database"}, "values": {"lines_allowed_by_symmetry": 27, "strongest_line_cm-1": 74, "strongest_line_percent_of_area": 38, "strongest_line_efficiency_1e-9_per_cm_per_sr": 980, "total_efficiency_1e-9_per_cm_per_sr": 2600, "lines": [{"frequency_cm-1": 31, "symmetry": "A2", "area_percent_of_strongest": null, "kinetic_energy_and_motion": "Se 64%, Y 30%"}, {"frequency_cm-1": 44, "symmetry": "B2", "area_percent_of_strongest": null, "kinetic_energy_and_motion": "Se 73%, Y 16%"}, {"frequency_cm-1": 70, "symmetry": "A1", "area_percent_of_strongest": 5, "kinetic_energy_and_motion": "Se 84%"}, {"frequency_cm-1": 74, "symmetry": "A1", "area_percent_of_strongest": 100, "kinetic_energy_and_motion": "Se 83%, Al 15%"}, {"frequency_cm-1": 78, "symmetry": "B2", "area_percent_of_strongest": 3, "kinetic_energy_and_motion": "Se 80%"}, {"frequency_cm-1": 90, "symmetry": "B1", "area_percent_of_strongest": 4, "kinetic_energy_and_motion": "Se 67%, Y 16%, Al 16%"}, {"frequency_cm-1": 92, "symmetry": "A2", "area_percent_of_strongest": 14, "kinetic_energy_and_motion": "Se 69%, Al 19%"}, {"frequency_cm-1": 103, "symmetry": "B2", "area_percent_of_strongest": "<1", "kinetic_energy_and_motion": "Se 81%, Y 17%"}, {"frequency_cm-1": 106, "symmetry": "A1", "area_percent_of_strongest": 24, "kinetic_energy_and_motion": "Y 54%, Se 44%"}, {"frequency_cm-1": 121, "symmetry": "B1", "area_percent_of_strongest": 16, "kinetic_energy_and_motion": "Se 96%"}, {"frequency_cm-1": 123, "symmetry": "A2", "area_percent_of_strongest": "<1", "kinetic_energy_and_motion": "Se 98%"}, {"frequency_cm-1": 142, "symmetry": "A1", "area_percent_of_strongest": 9, "kinetic_energy_and_motion": "Se 82%"}, {"frequency_cm-1": 166, "symmetry": "A1", "area_percent_of_strongest": 29, "kinetic_energy_and_motion": "Se 68%, Y 30%"}, {"frequency_cm-1": 169, "symmetry": "B1", "area_percent_of_strongest": 10, "kinetic_energy_and_motion": "Y 55%, Se 45%"}, {"frequency_cm-1": 170, "symmetry": "A2", "area_percent_of_strongest": "<1", "kinetic_energy_and_motion": "Y 56%, Se 44%"}, {"frequency_cm-1": 172, "symmetry": "B2", "area_percent_of_strongest": 1, "kinetic_energy_and_motion": "Se 75%, Y 25%"}, {"frequency_cm-1": 176, "symmetry": "B2", "area_percent_of_strongest": 8, "kinetic_energy_and_motion": "Se 54%, Y 45%"}, {"frequency_cm-1": 194, "symmetry": "B2", "area_percent_of_strongest": 7, "kinetic_energy_and_motion": "Se 74%, Y 20%"}, {"frequency_cm-1": 198, "symmetry": "A1", "area_percent_of_strongest": 20, "kinetic_energy_and_motion": "Se 75%, Y 24%"}, {"frequency_cm-1": 223, "symmetry": "A1", "area_percent_of_strongest": 3, "kinetic_energy_and_motion": "Se 62%, Y 36%"}, {"frequency_cm-1": 223, "symmetry": "B2", "area_percent_of_strongest": "<1", "kinetic_energy_and_motion": "Se 60%, Y 37%"}, {"frequency_cm-1": 294, "symmetry": "B1", "area_percent_of_strongest": "<1", "kinetic_energy_and_motion": "Al 76%, Se 24%; stretches Al–Se"}, {"frequency_cm-1": 295, "symmetry": "A2", "area_percent_of_strongest": 2, "kinetic_energy_and_motion": "Al 75%, Se 25%; stretches Al–Se"}, {"frequency_cm-1": 325, "symmetry": "B2", "area_percent_of_strongest": 1, "kinetic_energy_and_motion": "Al 76%, Se 22%; stretches Al–Se"}, {"frequency_cm-1": 340, "symmetry": "A1", "area_percent_of_strongest": 3, "kinetic_energy_and_motion": "Al 76%, Se 20%; stretches Al–Se"}, {"frequency_cm-1": 395, "symmetry": "A1", "area_percent_of_strongest": 4, "kinetic_energy_and_motion": "Al 86%; stretches Al–Se"}, {"frequency_cm-1": 399, "symmetry": "B2", "area_percent_of_strongest": "<1", "kinetic_energy_and_motion": "Al 85%; stretches Al–Se"}], "optical_modes_by_where_symmetry_allows_them": {"Raman": "5A2", "Raman and infrared": "9A1 + 4B1 + 9B2"}, "mean_electronic_permittivity": 5.23}, "ground_state": {"method": "r²SCAN+rVV10", "program": "dft", "energy_above_hull_meV_per_atom": 35, "magnetic_order": "none"}, "notes_on_the_results": {"notes": ["Its lines under 50 cm⁻¹ aren't counted among the strongest, in the shares or in the efficiencies. They lie close to the laser's own line, and their areas go nearly as the inverse square of an unsure frequency. As calculated, and in percent of the strongest line above 50 cm⁻¹, those areas are 8 at 31 and under 1 at 44 cm⁻¹.", "In the vibration at 74 cm⁻¹, with the largest move of an atom taken as 0.1 Å, the first-order changes of length include +0.02 Å for Y–Se (2.78 to 2.89 Å long).", "For the three strongest lines above 50 cm⁻¹, the sites with at least 15% of the kinetic energy are: Se2 (36%), Se1 (28%), Se3 (20%) and Al (15%) in the A1 line at 74 cm⁻¹; Se2 (39%), Y (30%) and Se1 (16%) in the A1 line at 166 cm⁻¹; Y (54%) and Se1 (33%) in the A1 line at 106 cm⁻¹. An element's sites are numbered in the structure's order.", "With a least direct gap of only 2.27 eV in r²SCAN+rVV10, the Raman strengths are rough, and in our test a gap of 1.2 eV gave ZnO the wrong strongest line. They grow fast as a gap narrows, so any error in the gap shows in them, and a laser of 2.33 eV that is near the real gap, or above it, gives other strengths, by resonance.", "Polar modes are given at their transverse frequencies, with only the Raman area that is scattered within about 15 cm⁻¹ of those. Their longitudinal and oblique waves scatter at other frequencies, up to 429 cm⁻¹, and are left out of the lines, the total and the shares.", "The remaining notes are on the crystal's structure and ground state.", "In a separate calculation of its elastic constants at 0 K, a strain lowered the structure's energy, so it came out mechanically unstable. These values are for it undistorted.", "Another structure of this formula, one from Alexandria in space group Pm, lies 10 meV per atom below the crystal."]}, "run_times": {"this_property": ["r²SCAN+rVV10 finite-difference Γ-point phonons with their ground state (10 atoms, 60 k-points): 1.8 min on 16 vCPUs (Intel Xeon).", "r²SCAN DFPT permittivity and Born charges with their ground state (10 atoms, 60 k-points, further k-points of its own for the field's response): 36 s on 16 vCPUs (Intel Xeon).", "r²SCAN DFPT Raman tensors and χ⁽²⁾ with their ground state (10 atoms, 36 k-points, 243-point k-mesh for the density and further k-points of its own for the field's response): 2.2 min on 16 vCPUs (AMD EPYC).", "Together these used 73 vCPU-minutes."]}}